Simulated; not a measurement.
{"material": "amorphous Si₀.₈Be₀.₂O₁.₈ on GaN", "family": "amorphous insulators on GaN and silicon carbide", "design": {"channel": "GaN", "host": "Si", "guest": "Be", "share": 0.2, "nitrogen": 0}, "what": "band alignment of amorphous Si₀.₈Be₀.₂O₁.₈ on GaN(0001)", "method": "The line-up is the mean of 10 stacks in r²SCAN, and the insulator's edges are the median of 6 vibrating cells in dielectric-dependent PBE0. All were quenched with the learned potential PET-MAD. The channel's edges are HSE06's, with spin–orbit coupling. The code is our DFT code, but for the channel's lattice and spin–orbit shift and the permittivity, which are VASP's. The interfaces are abrupt, with no interlayer. A stack has a gap if r²SCAN gives it over 0.3 eV at its one k-point. The others are averaged in, and the barriers are unsound if they are the majority. The optical permittivity is from r²SCAN in VASP.", "check_against_measurements": {"summary": "Barriers for holes were compared with 18 photoemission values from three groups, mostly of simple oxides on GaN. A change of insulator within one group's values was 0.63 eV off, against 1.03 eV for predicting no change, but among the metal oxides alone it was hardly better than predicting no change. Barriers for electrons failed the same check (1.6 eV off, no better than no change), and oxynitrides, the interface's own dipole and the other properties are unchecked.", "properties": {"barrier for holes": {"bar": "missed, with an error in a change of 0.63 eV, where 0.5 was allowed and predicting no change gives 1.03", "least_change_taken_as_resolved": "0.65 eV"}}, "failed": {"barrier for electrons": "an error in a change of 1.63 eV, against a bar of 0.50 and 1.60 for predicting no change"}}, "known_limit": "Against 12 measured cases on GaN and SiC, ten of this method's conduction edges were within about 0.8 eV, as often high as low. MgO's was about 3 eV too low, and that of an oxide of Al and Ti 1.5 eV too high. So a change in the barrier for electrons between insulators was no better than predicting none.", "caveats": ["By our own rule, a cell is partly crystallised if its cations' strongest Bragg peak is over half a perfect crystal's. Glassy ones have 0.15 to 0.4 of it, and some lie between.", "The hybrid's gaps of these glasses can miss those of real films by about 2 eV either way. Silica's is 9.9 eV against a measured 8.9 (Afanas'ev and Stesmans, 2000), and MgO's barriers on GaN are 2.3 eV for holes and 0.1 for electrons, against a measured 1.2 and 2.8 (Supardan and colleagues, 2019)."], "against_photoemission": "This very pair wasn't compared. In the check's SiO₂ on GaN, the barrier for holes is within 0.1 eV of the median of 2 series of measurements (whose values span 1.2 eV). This design may miss by another amount.", "percent_of_stacks_with_a_gap": 90.0, "channel_gap_ev": 3.154, "values": {"electron_barrier_ev": 4.283, "hole_barrier_ev": 1.857, "insulator_gap_ev": 9.293, "density_g_cm3": 2.295, "optical_permittivity": 2.217}, "standard_errors_of_sampling": {"electron_barrier_ev": 0.183, "hole_barrier_ev": 0.184, "insulator_gap_ev": 0.07, "density_g_cm3": 0.032, "optical_permittivity": 0.019}, "partly_crystallised_but_counted_with_the_rest": {"stacks": "0 of 10", "cells_of_the_glass": "0 of 6"}, "definitions": "The barrier for holes is the channel's valence edge less the insulator's, and that for electrons is the insulator's conduction edge less the channel's. By our own rule, the glass's valence edge passes over one filled level for every 20 anions, which in oxides usually puts it 0.2 to 0.7 eV under the highest, and with nitrogen can put it further. Its conduction edge passes over up to as many empty levels that are spread over fewer than ten atoms.", "run_times": ["r²SCAN and HSE06 on the channel's crystal in our DFT code (4 atoms): 11 s on 16 vCPUs (Intel Xeon).", "melt, quench and vibrations of the glass with PET-MAD, 6 runs (126 atoms): 2,245 to 2,468 s each on 4 vCPUs (AMD EPYC).", "r²SCAN relaxation of the glass in our DFT code, 6 runs (126 atoms): 110 to 371 s each on 16 vCPUs (AMD EPYC).", "levels of the glass in our DFT code, once with HSE06 and twice with dielectric-dependent PBE0, 6 runs (126 atoms): 200 to 376 s each on 16 vCPUs (AMD EPYC, Intel Xeon).", "melt and quench of the insulator on the channel with PET-MAD, 10 runs (303 atoms): 784 to 2,208 s each on 16 vCPUs (AMD EPYC, Intel Xeon).", "r²SCAN relaxation of the stack in our DFT code, 10 runs (393 atoms): 309 to 665 s each on 16 vCPUs (AMD EPYC, Intel Xeon)."]}